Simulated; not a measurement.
{"material": "amorphous Al₅₉Sr₂₉Hf₁₂ oxide", "nominal_atomic_percent": {"Al": 24.43, "Hf": 4.97, "O": 58.59, "Sr": 12.01}, "how_its_cells_were_made": "The learned potential PET-MAD-S 1.6 cooled 6 melts of about 100 atoms (starting temperature 3300 to 3800 K) at 73 to 83 K/ps, with its pressure corrected to DFT's, to 45% of their starting temperature, and then to 300 K in a few ps. VASP, in r²SCAN+rVV10 without spin, then relaxed each glass's atoms and volume at 0 K. Springs kept the hot anions from pairing. So fast a quench leaves more disorder than a real glass has, and the composition may really crystallise or unmix.", "cell": "Number 1 of 6. One cell's values scatter about the glass's.", "atoms_in_the_cell": {"Al": 24, "Hf": 5, "O": 58, "Sr": 12}, "structure": {"method": "A learned potential's quench, last relaxed in r²SCAN+rVV10 by our DFT code.", "cubic_cell_side_angstrom": 11.007, "positions_angstrom": {"Al": [[8.31, 4.53, 4.4], [7.99, 0.9, 9.76], [0.37, 4.09, 4.95], [1.62, 3.78, 1.43], [4.61, 6.42, 4.07], [9.83, 3.44, 10.84], [6.83, 3.01, 0.24], [4.15, 3.73, 2.34], [2.94, 1.04, 2.02], [6.79, 6.4, 10.39], [2.36, 1.94, 7.72], [6.04, 0.16, 1.17], [9.65, 6.26, 9.56], [0.08, 8.71, 10.2], [3.56, 0.3, 10.01], [8.18, 5.67, 7.47], [6.85, 2.96, 7.96], [1.57, 4.34, 7.61], [2.32, 7.19, 8.88], [7.28, 7.24, 5.53], [1.68, 6.46, 3.42], [4.33, 3.75, 5.75], [5.14, 8.96, 9.56], [6.39, 5.33, 1.78]], "Hf": [[6.23, 1.9, 3.67], [7.97, 8.76, 0.59], [0.14, 9.52, 2.47], [1.43, 9.87, 7.45], [1.13, 0.42, 4.88]], "O": [[7.53, 6.71, 1.0], [8.36, 10.27, 10.28], [0.18, 2.89, 0.91], [5.5, 3.03, 6.85], [7.8, 2.84, 4.49], [6.72, 1.27, 10.94], [3.76, 1.5, 8.7], [9.29, 8.81, 2.12], [1.41, 2.99, 8.78], [1.26, 7.44, 10.2], [4.39, 5.46, 5.49], [0.1, 4.34, 6.69], [10.41, 5.0, 10.42], [2.56, 2.69, 2.56], [3.22, 4.17, 0.75], [0.4, 9.8, 0.55], [5.78, 7.64, 4.62], [1.05, 0.94, 7.11], [3.94, 7.65, 9.5], [2.03, 10.83, 3.01], [8.4, 8.55, 5.63], [6.61, 8.12, 10.07], [9.69, 6.66, 7.86], [2.44, 10.31, 9.13], [2.8, 3.3, 6.63], [0.48, 7.73, 3.28], [7.47, 1.24, 8.1], [5.54, 9.4, 7.93], [8.17, 3.92, 7.39], [7.96, 5.74, 9.35], [5.83, 3.36, 1.69], [9.6, 7.77, 10.49], [4.89, 10.35, 10.66], [2.9, 10.74, 5.79], [8.38, 5.82, 5.58], [6.38, 3.4, 9.59], [6.53, 9.55, 1.71], [10.0, 4.43, 3.87], [6.82, 6.83, 7.21], [1.33, 5.44, 2.02], [3.22, 7.36, 3.44], [5.52, 5.5, 0.12], [0.32, 9.8, 5.7], [2.02, 7.97, 7.32], [9.43, 2.0, 9.84], [7.37, 0.97, 2.36], [4.6, 3.13, 4.08], [2.69, 1.04, 0.31], [4.68, 0.73, 2.25], [0.4, 2.31, 4.78], [8.38, 3.61, 0.82], [10.41, 0.0, 3.52], [1.43, 5.47, 4.79], [6.02, 0.28, 4.73], [10.85, 9.62, 8.69], [7.47, 5.32, 3.13], [2.57, 5.54, 8.38], [4.77, 5.46, 2.62]], "Sr": [[4.51, 7.34, 7.01], [9.59, 2.18, 2.79], [5.23, 0.47, 6.96], [8.0, 10.03, 3.85], [0.55, 0.85, 10.23], [9.77, 6.04, 1.9], [4.05, 3.87, 9.57], [9.9, 2.31, 7.26], [4.25, 9.74, 3.88], [10.71, 7.3, 5.8], [3.33, 6.63, 0.77], [8.16, 8.92, 8.07]]}}, "density": {"method": "The volume that VASP's r²SCAN+rVV10 gave after the learned potential's quench.", "known_error": "It was 4% from the measured density (root mean square) in 45 oxide glasses and dense films.", "g_per_cm3": 4.38}, "thermal_conductivity": {"method": "Calculated by the harmonic theory of Allen and Feldman, in r²SCAN+rVV10 without spin, by our plane-wave PAW DFT code. That relaxed the cell's atoms again at its volume, to 0.003 eV/Å, and found its force constants by perturbation theory, at 500 eV and Γ. They were interpolated to 4×4×4 wavevectors, with the long-ranged forces of the Born charges. A mode's diffusivity sums its couplings to the others by the heat flux, and we gave that sum's delta function a Gaussian's standard deviation of 1.2 meV, which is four spacings of the lower half of the modes. The modes have Bose–Einstein statistics, and the structure is frozen at every temperature. Anharmonicity, the long free paths of sound waves, any electrons' heat and a film's interfaces are left out.", "known_error": "It usually reads low, and it failed its check on films. For about 55 bulk oxide glasses at room temperature, it gave a median 0.8 of the measured value, and 0.65 to 1.1 for eight in ten. About a quarter of those were measured as diffusivities, which we multiplied by our own heat capacities. For 19 oxide and nitride films the median was 0.8 too, but that range was 0.5 to 1.6, and it predicted the changes between one laboratory's films no better than assuming none. In–Zn and In–Ga–Zn oxides read 0.45 to 0.75, and no oxide of Hf or Zr could be checked. Other temperatures are nearly unchecked, and the cold values can be much lower still, as Si₃N₄'s was at 100 K.", "at_300_k_w_per_m_k": 0.812, "along_x_y_and_z_at_300_k_w_per_m_k": [0.793, 0.809, 0.833], "by_temperature_w_per_m_k": {"100 K": 0.388, "150 K": 0.549, "200 K": 0.666, "250 K": 0.75, "300 K": 0.812, "400 K": 0.891, "500 K": 0.936, "600 K": 0.964}}, "dielectric_response": {"method": "Perturbation theory in r²SCAN+rVV10 by our DFT code, on a shifted 2×2×2 mesh, with the ions' part from the harmonic modes at Γ. One soft mode can dominate that part in a cell.", "known_error": "These weren't themselves checked against measurements. In 356 oxide cells both constants were a median 2% above those of a method in VASP, whose static constant erred by about 25% against measured oxides. That one was 1.6 to 1.8 times too high for five of nine films with much La or Zr, and only 0.4 to 0.6 of the four highest measured constants, those of Nb₂O₅, SrTa₂O₆, LaLuO₃ and a bismuth borate.", "electronic_dielectric_constant": 3.01, "static_dielectric_constant": 10.2, "mean_born_charges_e": {"Al": 2.64, "Hf": 4.27, "O": -1.97, "Sr": 2.45}}, "run_times": ["r²SCAN+rVV10 relaxation, perturbation theory with a field and Allen–Feldman sums in our DFT code (99 atoms): 489 s on 16 vCPUs (AMD EPYC)."]}